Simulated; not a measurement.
{"formula": "NpOBr2", "space_group": "Cm", "property": "magnetic ground state among collinear orders", "method": {"name": "r²SCAN+rVV10", "program": "dft", "known_error": "On compounds of Ce, Yb and the actinides in our tests, it told rightly whether a magnet has a net moment or is an antiferromagnet in 29 of 41, and gave moments to 30 of 43 that have no magnetic order."}, "notes": ["The moments are spins alone, and a site's is that within a sphere whose radius is about 0.4 of its atom's shortest bond.", "A label such as Br1 counts that element's sites, in the structure's order.", "The values with spin–orbit coupling rest on a further run, with no atom moved and the spins started along c. All the others leave it out. A small change in an actinide's spin doesn't show that the coupling matters little.", "A partly filled 5f shell has several states in r²SCAN, and a calculation can end in one that is up to 0.1 eV per atom above the lowest, with another gap and another ranking of the magnetic orders.", "The moments on neptunium are the spins alone, without the orbital moment, which opposes the spin and is usually as large or larger. The real moments on neptunium, and their order, may be quite different, or they may vanish.", "The fillings of the 5f orbitals in these states weren't compared, so some of the difference between them may not be a coupling of the spins.", "r²SCAN puts the filled 5f levels of neptunium too high and the empty ones too low, so the real gap may be much wider than r²SCAN's, as it was by 1.5 to 2 eV in our tests of three dioxides.", "With spin–orbit coupling a gap in r²SCAN+rVV10 is usually too narrow, so it needn't be nearer the real one than the gap without."], "caution": "Some of these results are doubtful; see the notes after them.", "structure": {"cell": {"a": 6.604, "b": 3.942, "c": 7.579, "beta": 107.23}, "sites": [["Np", "2a", 0, 0, 0], ["O", "2a", 0.3177, 0, 1], ["Br", "2a", 0.5598, 0, 0.7148], ["Br", "2a", 0.7537, 0, 0.285]], "relaxed_in": "r²SCAN+rVV10", "starting_structure": "a calculated one from the Alexandria database"}, "values": {"magnetic_order": "antiferromagnetic", "net_moment_μB_per_formula_unit": 0.0, "site_moments_μB": {"Np": [2.53, -2.53], "O": [0.04, -0.04], "Br1": [0.03, -0.03], "Br2": [0.03, -0.03]}, "with_spin_orbit": {"sizes_of_spin_moments_μB": {"Np": 2.39}}, "without_it_on_the_same_k_points": {"sizes_of_spin_moments_μB": {"Np": 2.53}}}, "ground_state": {"method": "r²SCAN+rVV10", "program": "dft", "energy_above_hull_meV_per_atom": 0}, "notes_on_the_results": {"notes": ["By their coarse meshes of k-points, the list's energies can be several meV off.", "Spins are parallel out to 6.77 Å, and opposed in all of the Np–Np pairs at 7.58 Å and in none at 7.69 Å. The spins form alternating (001) layers, 7.2 Å apart.", "This is the lowest state found from 12 collinear starts. The list's distances and energies, per Np, are from rougher runs with fewer k-points, on the structure relaxed from parallel spins. With the two compared states relaxed and with the full k-points, this state lies 21 meV per Np below parallel spins. The list leaves out further states, from +12.3 up.", "This order ends lower than in the list, after a relaxation that strains the crystal by up to 3.5% and shifts atoms by up to 0.09 Å."]}}